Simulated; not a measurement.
{"formula": "MnZr3S6", "space_group": "Cmc2_1", "property": "relaxed structure and formation energy", "method": {"name": "r²SCAN", "program": "dft", "known_error": "On magnetic metals in our tests, it missed measured formation enthalpies by 0.08 eV per atom and volumes by 2% on average. Its competing phases and elements may have used any of our builds. Put on one zero, their energies agreed within 0.13 meV per atom in nine of ten, but about one magnetic run in fifty ended in another state."}, "notes": ["A learned potential took the relaxation's first steps, and DFT finished it. No distortion of lower symmetry was looked for, except any that an order of spins or orbitals brings, so the crystal may be unstable against one.", "The hull is built from a list of measured and predicted phases of these elements, in the same method. Most of those were relaxed by a learned potential and then loosely by DFT, which in a few left the potential's cell as it was.", "In our tests the cohesive energies of 22 transition metals missed by 0.4 eV per atom on average, and a compound carries its elements' errors in proportion.", "The states at the Fermi level are averaged over about 0.1 eV.", "A label such as Zr1 counts that element's sites, in the structure's order.", "The formation energy is relative to antiferromagnetic δ-Mn (lower in r²SCAN than its usual form), ω-Zr (lower in r²SCAN than its usual form) and orthorhombic S₈.", "Our list of phases has no other structure of this formula, so none was compared.", "Without a U, r²SCAN can turn an insulating sulfide or selenide with moments into a metal, as r²SCAN did GaV₄S₈ in our tests, though most such metals had no gap in HSE06 either.", "r²SCAN can give a metal moments that are too large, or that the real one lacks, and can choose the wrong order."], "values": {"formation_energy_eV_per_atom": -1.602, "energy_above_hull_meV_per_atom": 97, "cohesive_energy_eV_per_atom": 5.4, "band_gap_eV": 0.0, "states_at_fermi_level_per_eV_per_atom": 0.33, "unenhanced_sommerfeld_coefficient_mJ_per_K2_per_mol_of_atoms": 0.77, "density_g_per_cm3": 4.41, "volume_Å3_per_atom": 19.62, "magnetic_order": "ferromagnetic", "kind_of_order_is_decided_in_this_method": true, "net_moment_μB_per_formula_unit": 3.32, "dimensions_of_bonding": 3, "is_polar": true, "nearest_neighbours_Å": {"Mn–S": 2.33, "Zr–S": 2.57}, "neighbours": {"Mn": "4 S (1 at 2.33, 1 at 2.35 and 2 at 2.37 Å) and 1 Zr at 3.41 Å [MnS₄, with angles of 96, 97, 119 and 124°]", "Zr1": "7 S at 2.59 to 2.73 Å and 1 Mn at 3.41 Å", "Zr2": "7 S at 2.57 to 2.79 Å", "S1": "1 Mn at 2.35 Å and 4 Zr (2 at 2.67 and 2 at 2.74 Å)", "S2 and S4": "1 Mn at 2.33 to 2.37 Å and 3 Zr at 2.57 to 2.79 Å", "S3": "4 Zr (1 at 2.61, 1 at 2.63 and 2 at 2.64 Å)"}, "shortest_distances_of_other_pairs_Å": {"Zr–Zr": 3.52}, "lowest_mixture_of_other_formulas": [{"formula": "Zr5S8", "space_group": "R-3m", "share_of_atoms": 0.65, "formation_energy_eV_per_atom": -1.854, "structure_is_by_analogy": true}, {"formula": "MnS", "space_group": "F-43m", "share_of_atoms": 0.2, "formation_energy_eV_per_atom": -1.12, "structure_is_from": "the Materials Project"}, {"formula": "ZrS2", "space_group": "P-3m1", "share_of_atoms": 0.15, "formation_energy_eV_per_atom": -1.793, "structure_is_from": "the Materials Project"}], "energy_above_that_mixture_meV_per_atom": 97}, "structure": {"cell": {"a": 10.132, "b": 12.415, "c": 6.24}, "sites": [["Mn", "4a", 0, 0.2033, 0], ["Zr", "4a", 0, 0.4048, 0.3703], ["Zr", "8b", 0.1735, 0.0973, 0.4793], ["S", "4a", 0, 0.0336, 0.1679], ["S", "4a", 0, 0.2282, 0.6304], ["S", "8b", 0.1638, 0.4626, 0.673], ["S", "8b", 0.1743, 0.2756, 0.2073]], "relaxed_in": "r²SCAN", "before_relaxation": {"source": "a calculated one from the Alexandria database", "space_group": "Cmc2_1", "cell": {"a": 10.185, "b": 12.398, "c": 6.205}, "sites": [["Mn", "4a", 0, 0.2038, 0], ["Zr", "4a", 0, 0.4039, 0.3574], ["Zr", "8b", 0.1727, 0.0978, 0.4712], ["S", "4a", 0, 0.0342, 0.1601], ["S", "4a", 0, 0.2289, 0.629], ["S", "8b", 0.1641, 0.4622, 0.6624], ["S", "8b", 0.1751, 0.2738, 0.1992]]}}, "notes_on_the_results": {"notes": ["Through its 4 S, Mn shares edges with 3 Zr, and corners with 7 Zr. Through its 7 S, Zr1 shares edges with 1 Mn and 8 Zr, and corners with 1 Mn and 2 Zr. Through its 7 S, Zr2 shares a face with 1 Zr, edges with 1 Mn and 5 Zr, and corners with 3 Mn and 5 Zr.", "The MnS in the mixture lies 45 meV per atom below its usual form, which is in space group Fm-3m (COD 9008675)."]}, "run_times": {"relaxation_and_ground_state": ["The learned potential PET-OMat, first guess at the structure, which DFT may not use (20 atoms): 9 s on 4 vCPUs (AMD EPYC).", "r²SCAN single point (20 atoms, 24 k-points, spin-polarised): 42 s on 4 vCPUs (Intel Xeon).", "r²SCAN single point, 11 runs (spin-polarised): from 12 s (20 atoms, 120 k-points, light settings) to 96 s (40 atoms, 60 k-points, light settings) on 16 vCPUs, summing to 8.3 min.", "r²SCAN relaxation, 2 runs (spin-polarised): 71 s (40 atoms, 50 k-points, 6 steps) and 77 s (20 atoms, 90 k-points, 7 steps) on 16 vCPUs.", "r²SCAN single point with band energies (20 atoms, 256 k-points, bands at 97 k-points, spin-polarised): 76 s on 16 vCPUs (AMD EPYC).", "Together these used 3.3 vCPU-hours."]}}